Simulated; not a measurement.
{"formula": "Er4I5", "space_group": "C2/m", "property": "band gap", "method": {"name": "HSE06, without phonons or spin–orbit coupling", "program": "our DFT code", "known_error": "In our tests HSE06 left no gap in two magnets that are measured to have one of about 1 eV or more."}, "notes": ["The calculation keeps the crystal's symmetry, so it could miss a gap that needs orbitals or charges to order, or atoms to pair.", "The remaining notes are on the crystal's structure and ground state.", "Er is calculated as trivalent, with its 4f electrons held in the core, so their moment and levels are left out. Its PAW file is pslibrary's, regenerated with an added f projector that was set by agreement with VASP.", "Without a U, r²SCAN+rVV10 can turn an insulating oxide or halide with moments into a metal.", "The ground state's values with spin–orbit coupling are our DFT code's without it, plus the changes that VASP finds in r²SCAN, since our DFT code can't add it with our PAW files that hold 4f electrons in the core.", "r²SCAN+rVV10 can give a metal moments that are too large, or that the real one lacks, and can choose the wrong order."], "caution": "Some of these results are doubtful; see the notes after them.", "structure": {"cell": {"a": 18.385, "b": 3.911, "c": 8.506, "beta": 103.34}, "sites": [["Er", "4i", 0.134, 0, 0.5646], ["Er", "4i", 0.4972, 0, 0.6974], ["I", "2a", 0, 0, 0], ["I", "4i", 0.3233, 0, 0.6785], ["I", "4i", 0.3337, 0, 0.1514]], "relaxed_in": "r²SCAN+rVV10", "starting_structure": "a calculated one from the Materials Project"}, "values": {"band_gap_eV": 0.0}, "ground_state": {"method": "r²SCAN+rVV10", "program": "our DFT code", "energy_above_hull_meV_per_atom": 62, "band_gap_eV": 0.0, "band_gap_with_spin_orbit_eV": 0.0, "magnetic_order_without_4f_moments": "antiferromagnetic", "kind_of_order_is_decided_in_this_method": false}, "notes_on_the_results": {"notes": ["The valence and conduction bands overlap, by at least 0.62 eV.", "The moments change markedly in HSE06: one on Er is 0.03 μB, against 0.22 μB in r²SCAN+rVV10.", "The remaining notes are on the crystal's structure and ground state.", "Started from a learned potential's guess instead, DFT relaxes the crystal into another form, with space group C2/m and 36.71 Å³ per atom, which is 10 meV per atom lower.", "Another structure of this formula, one from the Materials Project in space group C2/m too but 10% larger in volume, lies 10 meV per atom below the crystal.", "The magnetic order is undecided, since the lowest states are too close to rank with confidence."]}, "run_times": {"this_property": ["Our DFT code, HSE06 single point with band energies (18 atoms, 24 k-points, bands at 8 k-points, spin-polarised): 20 min on 32 vCPUs (AMD EPYC)."]}}